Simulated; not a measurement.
{"formula": "La2Pt3InAl4", "space_group": "P-4m2", "property": "optical response and colour of a metal", "method": {"name": "r²SCAN", "program": "dft", "known_error": "In our tests on 21 metals, its reflectance near 633 nm missed the measured one by 4 percentage points in the median, but by 19 to 28 in copper, TiN and AuAl₂, and in an earlier test by 38 in VN."}, "notes": ["The spectrum is that of independent particles, without local fields or spin–orbit coupling. The free electrons' damping isn't calculated, but taken as 0.1 eV. The transitions between bands are smeared by 0.1 eV, and their lifetimes, which would smooth peaks and dips, are left out.", "A reflectance is a flat surface's at normal incidence, and the colour is that of its mirror reflection in daylight. They and ε are means over polarisations. The film is free-standing and has that mean ε, and the sunlight is AM1.5G. The sphere is far smaller than the wavelength, and a value for a range is a mean over photon energy.", "r²SCAN misplaces the f levels of La, so the transitions from or to them are unreliable.", "The lowest plasmon is taken as the first energy at which ε₁ rises through zero with an ε₂ under 2, or under 5 if that zero is sharp. The strongest peak of energy loss can lie far higher. Over 8 eV ε₁ often grazes zero, so the plasmon can be many eV wide, and another zero could have counted. Its energy hasn't been tested against measurement."], "values": {"unscreened_plasma_energy_of_free_electrons_eV": 4.12, "least_unscreened_plasma_energy_over_polarisations_eV": 2.52, "polarisation_of_plasmon_and_onset": "across c", "lowest_plasmon_eV": 13.99, "interband_onset_eV": null, "reflectance_percent": {"450 nm": 50, "550 nm": 49, "633 nm": 53, "650 nm": 55}, "permittivity_at_633_nm": {"ε1": -3.4, "ε2": 14}, "interband_ε2": {"0.5 eV": 69, "0.75 eV": 41, "1 eV": 27, "1.25 eV": 22, "1.5 eV": 24, "2 eV": 14, "3 eV": 8.2, "5 eV": 8.6}, "plasmonic_quality_−ε1/ε2_at_633_nm": 0.25, "colour_CIELAB": {"L*": 76, "a*": 2, "b*": 1, "C*": 2}, "sunlight_absorbed_by_an_opaque_piece_percent": 41, "daylight_through_a_10_nm_film_percent": 32, "width_of_hyperbolic_range_eV": 0.0, "absorption_of_a_small_sphere_in_water_um2_per_um3": {"400 to 700 nm": 22, "700 to 1350 nm": 5.9}, "mean_interband_ε2_from_800_to_2500_nm": 32}, "structure": {"cell": {"a": 4.362, "c": 10.708}, "sites": [["La", "2g", 0, 0.5, 0.2577], ["Pt", "1a", 0, 0, 0], ["Pt", "2g", 0, 0.5, 0.6235], ["In", "1b", 0.5, 0.5, 0], ["Al", "1c", 0.5, 0.5, 0.5], ["Al", "1d", 0, 0, 0.5], ["Al", "2g", 0, 0.5, 0.8547]], "relaxed_in": "r²SCAN", "starting_structure": "a calculated one from the Alexandria database"}, "ground_state": {"method": "r²SCAN", "program": "dft", "energy_above_hull_meV_per_atom": 49, "magnetic_order": "none"}, "notes_on_the_results": {"notes": ["The free electrons' plasma energy is 4.12 eV (4.7 across c and 2.5 along c). The plasmon is given for light polarised across c, where the crystal conducts best. That polarisation's ε₁ first rises through zero at 2.28 eV, but with an ε₂ of 14 that is too damped to count as a plasmon. The lowest zero that is sharp, or has little loss, is the plasmon at 13.99 eV.", "Up to 8 eV, the mean ε₂ of the transitions between bands has a local peak of 10 at 4.1 eV. For light polarised across c, the ε₂ of the transitions between bands is already over 1 at 0.3 eV, the lowest energy that is looked at, so no onset is given. A clear window, in which it stays under 1 just above the plasmon, is looked for only where the plasmon lies under 5 eV.", "At 633 nm, depending on the polarisation, it reflects 53% across c and 55% along c, a contrast of 2 points.", "Between 0.5 and 5 eV, a small sphere of it in water absorbs with its most prominent peak at 3.05 eV, where its cross-section for each volume is 36 μm² per μm³ and ε is −1.7 + 7.8i for the polarisation that absorbs most. By 5 eV that cross-section has risen further, to 59. The sphere's plasmon needs ε₁ near −3.5 and a small ε₂.", "From 4.49 eV to 4.73 eV, ε₁ is negative for one polarisation and positive for another, and that is the widest of several such stretches. But to count as hyperbolic it has to be larger in size than ε₂ in both, and no such range is 0.05 eV wide. Within that stretch it comes nearest at 4.60 eV, where ε is −0.39 + 9.4i across c and 0.27 + 9.3i along c."]}, "run_times": {"this_property": ["r²SCAN single point with independent-particle optics (10 atoms, 294 k-points, 147-point k-mesh for the optics, 152 bands, k·p interpolation between the k-points): 97 s on 4 vCPUs (AMD EPYC)."]}}